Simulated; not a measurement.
{"material": "amorphous Ta₆₄Ge₃₆ oxide", "family": "optical oxide films and glasses", "design": {"base": "Ta", "second": "Ge", "second_percent": 36, "third": null, "third_percent": 0, "fourth": null, "fourth_percent": 0}, "nominal_atomic_percent": {"Ge": 10.84, "O": 69.88, "Ta": 19.28}, "method": "One cell of this glass, which learned potentials quenched from the melt and DFT then relaxed. One cell's values scatter about the glass's. Springs kept the hot anions from pairing. So fast a quench leaves more disorder than a real glass has, and the composition may really crystallise or unmix. VASP then calculated the cells in r²SCAN+rVV10 at one k-point, without spin. A cell counts as relaxed if no force is over 0.15 eV/Å. A learned potential proposes how the ions follow a strain or a field, and directions in which it slides are pinned. That can leave one cell's modulus a fifth too high. The moduli are Voigt's averages, an upper bound. Neighbours are counted within 1.32 times the cation's usual distance to its three nearest anions, and their means are over the cations. The mean bond length averages each kind of bond's median. The formation energy is from the elements' crystals and molecules, whose runs had their own cutoff and k-meshes, with no correction. The electrons' responses are plain r²SCAN's. The spectrum is of independent electrons on a finer mesh, with the empty bands raised by HSE06's shift. Tauc's line is fitted where α is 30,000 to 200,000 per cm, and no gap is given where it ends well below the cells' lowest transitions. The index is at 633 nm, from ε∞ in a finite field, with that spectrum's dispersion.", "check_against_measurements": {"summary": "Against measurements on dense films and bulk glasses of oxides and oxynitrides, this method's mean error, and its root-mean-square error in a change, were: density 1% low and 5% (45 cases); Young's modulus 18% low and 21% (29 cases); index 1% high and 3% (34 cases); dielectric constant κ 3% low and 37% (76 cases); Tauc gap 13% low and 23% (31 cases, and 1 with no value). Over amorphous materials of all sorts, they were 1% high and 2% for 50 bond lengths, and 1% high and 13% for 53 coordination numbers. No formation energy or thermal conductivity was compared.", "properties": {"density": {"bar": "met", "least_change_taken_as_resolved": "12%"}, "Young's modulus": {"bar": "missed, with an error in a change of 21% (23% among films), against a bar of 11% and 64% for predicting no change", "least_change_taken_as_resolved": "26%"}, "refractive index": {"bar": "missed, with an error in a change of 4.1% among films, against a bar of 3.5% and 19% for predicting no change", "least_change_taken_as_resolved": "7%"}, "dielectric constant κ": {"bar": "missed, with an error in a change of 37% (45% among films), against a bar of 15% and 90% for predicting no change", "least_change_taken_as_resolved": "57%"}, "Tauc gap": {"bar": "missed, with an error in a change of 23%, against a bar of 9% and 39% for predicting no change", "least_change_taken_as_resolved": "26%"}, "mean bond length": {"bar": "missed, with an error in a change of 2.7% among films, against a bar of 2% and 22% for predicting no change", "least_change_taken_as_resolved": "4%"}, "mean coordination number": {"bar": "missed, with an error in a change of 13% (15% among films), against a bar of 10% and 69% for predicting no change", "least_change_taken_as_resolved": "17%"}}}, "atoms_in_the_cell": {"Ge": 11, "O": 72, "Ta": 20}, "density_g_per_cm3": 6.172, "youngs_modulus_gpa": 79.723, "mean_coordination": 5.065, "mean_bond_length_angstrom": 1.888, "formation_energy_ev_per_atom": -2.61, "bulk_modulus_gpa": 57.856, "shear_modulus_gpa": 31.379, "failures": [], "structure_from_the_learned_potential": {"cubic_cell_side_angstrom": 11.483, "positions_angstrom": {"Ge": [[5.735, 6.615, 7.53], [0.407, 4.414, 9.738], [7.43, 2.679, 5.094], [1.94, 0.274, 0.294], [2.996, 5.7, 6.543], [3.004, 9.044, 11.016], [6.012, 9.864, 11.131], [3.501, 7.69, 3.744], [4.885, 1.328, 11.321], [2.353, 1.0, 3.431], [7.103, 8.939, 8.495]], "O": [[8.623, 8.424, 9.228], [0.793, 5.31, 4.5], [5.667, 11.381, 0.429], [7.561, 4.519, 5.427], [1.686, 4.691, 2.271], [10.479, 1.195, 4.027], [9.052, 11.407, 5.705], [10.297, 7.382, 7.371], [5.857, 7.732, 8.86], [8.269, 3.198, 3.517], [5.589, 0.539, 7.32], [4.688, 8.756, 11.326], [11.034, 5.951, 9.539], [3.302, 6.185, 4.808], [8.416, 1.951, 10.74], [2.206, 7.516, 11.014], [3.229, 1.065, 10.891], [1.636, 11.403, 4.547], [7.336, 9.08, 0.464], [1.518, 4.821, 11.004], [1.701, 1.07, 1.818], [5.127, 8.232, 3.642], [2.687, 4.04, 6.0], [5.32, 7.438, 6.085], [6.687, 3.406, 8.188], [10.753, 3.714, 2.471], [7.371, 5.972, 7.526], [8.675, 2.505, 6.449], [10.242, 8.051, 11.203], [4.082, 0.866, 3.642], [3.961, 5.278, 0.636], [5.705, 1.995, 9.882], [7.238, 9.141, 6.79], [7.704, 9.712, 4.056], [8.471, 0.6, 2.55], [10.054, 0.974, 8.539], [4.304, 5.584, 7.703], [2.991, 7.097, 2.213], [0.337, 6.613, 1.559], [1.173, 3.79, 8.309], [1.451, 6.285, 7.045], [6.535, 10.261, 9.5], [3.54, 1.544, 6.273], [9.231, 5.856, 2.286], [9.669, 9.795, 2.091], [7.507, 7.161, 4.443], [2.341, 10.115, 0.754], [6.618, 4.29, 11.458], [1.739, 0.777, 8.207], [5.042, 2.481, 1.125], [6.524, 5.258, 2.589], [5.229, 10.325, 5.272], [0.115, 9.154, 9.06], [0.229, 7.933, 5.252], [3.552, 2.838, 8.464], [1.885, 2.575, 4.018], [8.694, 4.265, 9.25], [5.707, 2.754, 5.887], [4.191, 4.1, 3.136], [10.851, 10.04, 4.24], [6.821, 1.074, 4.578], [9.502, 10.931, 10.853], [10.153, 4.842, 6.949], [11.452, 10.838, 6.776], [9.962, 5.881, 4.56], [2.1, 9.539, 6.86], [2.413, 8.937, 4.205], [10.406, 1.53, 0.97], [10.964, 3.024, 10.251], [2.751, 9.907, 9.517], [0.296, 2.09, 6.384], [0.592, 0.328, 10.667]], "Ta": [[5.083, 0.683, 5.271], [5.161, 2.266, 7.734], [9.189, 9.435, 0.389], [11.238, 6.349, 6.059], [9.176, 10.825, 3.832], [8.02, 5.578, 3.736], [1.377, 10.403, 8.295], [0.973, 9.742, 5.174], [2.492, 4.306, 3.921], [5.248, 4.336, 1.501], [10.286, 0.945, 6.702], [2.02, 2.421, 7.255], [6.373, 8.742, 5.048], [9.691, 2.072, 2.657], [11.065, 5.475, 2.868], [10.404, 7.719, 9.246], [7.326, 3.258, 10.103], [2.077, 6.104, 0.817], [8.428, 4.401, 7.33], [10.331, 1.262, 10.589]]}}, "structure_relaxed_by_dft": {"cubic_cell_side_angstrom": 11.443, "positions_angstrom": {"Ge": [[5.712, 6.622, 7.542], [0.391, 4.389, 9.701], [7.422, 2.671, 5.061], [1.914, 0.265, 0.272], [2.984, 5.727, 6.538], [2.966, 8.994, 10.972], [5.966, 9.81, 11.119], [3.485, 7.691, 3.706], [4.868, 1.306, 11.291], [2.361, 1.007, 3.405], [7.097, 8.952, 8.493]], "O": [[8.617, 8.485, 9.26], [0.765, 5.28, 4.519], [5.632, 11.323, 0.481], [7.55, 4.509, 5.412], [1.662, 4.711, 2.283], [10.424, 1.209, 4.043], [9.011, 11.323, 5.698], [10.195, 7.384, 7.339], [5.882, 7.708, 8.893], [8.246, 3.202, 3.486], [5.601, 0.5, 7.288], [4.641, 8.706, 11.318], [11.002, 5.925, 9.478], [3.264, 6.194, 4.786], [8.395, 1.941, 10.766], [2.165, 7.463, 10.915], [3.222, 1.036, 10.828], [1.624, 11.397, 4.534], [7.282, 8.993, 0.472], [1.484, 4.769, 10.991], [1.706, 1.088, 1.794], [5.129, 8.18, 3.618], [2.699, 4.052, 5.997], [5.24, 7.455, 6.114], [6.696, 3.367, 8.152], [10.722, 3.708, 2.436], [7.345, 5.955, 7.502], [8.677, 2.489, 6.414], [10.227, 7.975, 11.175], [4.088, 0.865, 3.607], [3.928, 5.249, 0.616], [5.701, 1.96, 9.848], [7.23, 9.109, 6.778], [7.65, 9.689, 4.035], [8.443, 0.614, 2.494], [9.987, 0.956, 8.51], [4.287, 5.576, 7.707], [2.993, 7.115, 2.16], [0.334, 6.642, 1.562], [1.18, 3.798, 8.269], [1.435, 6.3, 7.051], [6.484, 10.264, 9.493], [3.567, 1.556, 6.246], [9.204, 5.848, 2.265], [9.588, 9.728, 2.076], [7.465, 7.135, 4.46], [2.263, 10.054, 0.743], [6.587, 4.284, 11.427], [1.771, 0.778, 8.144], [5.018, 2.461, 1.138], [6.492, 5.249, 2.59], [5.182, 10.269, 5.244], [0.151, 9.124, 9.029], [0.257, 7.911, 5.232], [3.545, 2.809, 8.45], [1.883, 2.57, 4.026], [8.683, 4.237, 9.231], [5.709, 2.735, 5.85], [4.171, 4.084, 3.132], [10.807, 10.005, 4.197], [6.845, 1.044, 4.554], [9.449, 10.874, 10.82], [10.137, 4.82, 6.932], [11.426, 10.787, 6.741], [9.916, 5.885, 4.548], [2.137, 9.498, 6.808], [2.403, 8.952, 4.137], [10.449, 1.481, 0.973], [10.911, 2.995, 10.195], [2.789, 9.876, 9.471], [0.294, 2.077, 6.373], [0.591, 0.303, 10.567]], "Ta": [[5.091, 0.672, 5.242], [5.155, 2.228, 7.71], [9.135, 9.354, 0.366], [11.172, 6.344, 6.057], [9.127, 10.793, 3.794], [7.995, 5.562, 3.721], [1.414, 10.369, 8.249], [0.968, 9.726, 5.158], [2.486, 4.31, 3.934], [5.223, 4.322, 1.492], [10.229, 0.935, 6.669], [2.022, 2.439, 7.217], [6.344, 8.709, 5.046], [9.685, 2.069, 2.627], [11.044, 5.475, 2.861], [10.389, 7.706, 9.224], [7.303, 3.236, 10.085], [2.06, 6.086, 0.806], [8.4, 4.383, 7.317], [10.281, 1.23, 10.545]]}}, "run_times": ["melt and quench on the learned potential PET-MAD-S 1.6 (with VASP's single points, to correct its pressure), 6 runs (96 to 103 atoms): 4,966 to 8,247 s each on 4 vCPUs (AMD EPYC, Intel Xeon).", "r²SCAN+rVV10 relaxation in VASP, 6 runs (96 to 103 atoms): 867 to 6,628 s each on 16 vCPUs (AMD EPYC).", "r²SCAN response to a field in VASP, 4 runs (96 to 103 atoms): 1,629 to 3,206 s each on 16 vCPUs (AMD EPYC, Intel Xeon).", "r²SCAN+rVV10 force constants in VASP, 4 runs (96 to 103 atoms): 1,260 to 1,585 s each on 16 vCPUs (AMD EPYC, Intel Xeon).", "r²SCAN+rVV10 elastic constants in VASP, 6 runs (96 to 103 atoms): 1,772 to 3,646 s each on 16 vCPUs (AMD EPYC, Intel Xeon).", "HSE06 levels in VASP, 4 runs (96 to 103 atoms): 251 to 356 s each on 16 vCPUs (AMD EPYC).", "r²SCAN optical spectrum in VASP, 4 runs (96 to 103 atoms): 610 to 971 s each on 16 vCPUs (AMD EPYC, Intel Xeon).", "r²SCAN response to a field in VASP (again, by damped steps, as the Born charges had missed their sum rule) (103 atoms): 4,738 s on 16 vCPUs (AMD EPYC)."]}